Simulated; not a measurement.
{"formula": "Cs3Pb2CuCl9", "space_group": "C2/m", "property": "magnetic ground state among collinear orders", "method": {"name": "r²SCAN+U+rVV10 (U = 3 eV on Cu)", "program": "dft", "known_error": "It can choose the wrong order, or give one to a crystal that really has none, and on three antiferromagnets of divalent Cu in our tests, r²SCAN with a U made the strongest coupling 1.3 to 1.9 times the measured one. Its competing phases and elements may have used any of our builds. Put on one zero, their energies agreed within 0.13 meV per atom in nine of ten, but about one magnetic run in fifty ended in another state."}, "notes": ["The moments are spins alone, and a site's is that within a sphere whose radius is about 0.4 of its atom's shortest bond.", "A label such as Cl4 counts that element's sites, in the structure's order.", "The values with spin–orbit coupling rest on a further run, with no atom moved and the spins started along c. All the others leave it out.", "In our tests on five chlorides and bromides, the gap in r²SCAN with a U was up to 1.5 eV too narrow.", "Where Cu is beyond divalent, the gap and the moments can be false: r²SCAN with a U gave both to LaCuO₃, whose films are paramagnetic metals (Wang et al., arXiv:2504.07369, 2025).", "With a U, an order of the d orbitals can distort a crystal far more than it really does."], "caution": "Some of these results are doubtful; see the notes after them.", "values": {"magnetic_order": "antiferromagnetic", "kind_of_order_is_decided_in_this_method": true, "net_moment_μB_per_formula_unit": 0.0, "site_moments_μB": {"Cu": [0.55, -0.55], "Cl4": [0.07, -0.07]}, "with_spin_orbit": {"sizes_of_spin_moments_μB": {"Cu": 0.54}}, "without_it_on_the_same_k_points": {"sizes_of_spin_moments_μB": {"Cu": 0.54}}, "list_of_orders_from_another_structure_or_filling": [{"order": "spins opposed in none of the Cu–Cu pairs at 7.54 Å and all at 9.24 Å (0.3 μB on Cu)", "energy_meV_per_magnetic_atom": -5.8}, {"order": "parallel spins (0.3 μB on Cu)", "energy_meV_per_magnetic_atom": 0}, {"order": "the ground state's order (spins opposed in 2/3 of the Cu–Cu pairs at 7.54 Å and none at 9.24 Å)", "energy_meV_per_magnetic_atom": 13.8}, {"order": "spins opposed in 2/3 of the Cu–Cu pairs at 7.54 Å and half at 9.24 Å (0.3 μB on Cu)", "energy_meV_per_magnetic_atom": 14.2}]}, "structure": {"cell": {"a": 13.395, "b": 7.482, "c": 9.301, "beta": 92.73}, "sites": [["Cs", "2a", 0, 0, 0], ["Cs", "4i", 0.3318, 0, 0.6659], ["Pb", "4i", 0.3368, 0, 0.1875], ["Cu", "2c", 0, 0, 0.5], ["Cl", "2b", 0, 0.5, 0], ["Cl", "4e", 0.25, 0.25, 0], ["Cl", "4i", 0.1677, 0, 0.3422], ["Cl", "8j", 0.0696, 0.2194, 0.6497]], "relaxed_in": "r²SCAN+U+rVV10 (U = 3 eV on Cu)", "starting_structure": "a calculated one from the Alexandria database"}, "ground_state": {"method": "r²SCAN+U+rVV10", "program": "dft", "energy_above_hull_meV_per_atom": 20}, "notes_on_the_results": {"notes": ["By their coarse meshes of k-points, the list's energies can be several meV off.", "The runs in the list of orders had another structure, spin state or filling of the orbitals than the ground state, so their energies don't measure the coupling of its spins.", "The crystal's relaxation began in space group P-3m1 with 15 atoms in the primitive cell, and didn't keep that symmetry.", "Spins are parallel out to 7.48 Å, and opposed in all of the Cu–Cu pairs at 7.67 Å and in none at 9.30 Å. The spins form alternating (100) layers, 6.7 Å apart. With its spins parallel, the net moment is 1.00 μB per formula unit, which counts the spin outside the spheres too.", "This is the lowest state found from eight collinear starts. The list's distances and energies, per Cu, are from rougher runs with fewer k-points, on the structure to which parallel spins first relaxed. With the two compared states relaxed and with the full k-points, this state lies 5.3 meV per Cu below parallel spins. The order that is lowest in the list ends 149 meV per Cu above this one. It seems to lack the change of structure that this one has. So that difference may be no coupling of the spins, and the pattern of the opposed spins is in doubt. The list leaves out further states, from +16.3 up.", "This order ends lower than in the list, after a relaxation that strains the crystal by up to 4.1% and shifts atoms by up to 0.20 Å.", "Parallel spins gain 153 meV per Cu on leaving the crystal's symmetry, under which the electrons share a degenerate level's orbitals equally. That comes from filling some of those orbitals rather than others, together with the distortion, and mostly from the filling if the atoms hardly move. The comparison of the orders allows for it.", "The electrons with a U may settle in several states, and this is the lowest that a search found in this cell. The orbitals with a U have less symmetry than the starting structure, and the atoms were free to follow.", "The ground state's band edges weren't searched for again with spin–orbit coupling, so its gap with that may be too wide."]}}